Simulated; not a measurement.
{"material": "Zn on AlGaN₂(10-10)", "family": "contacts to nitride semiconductors", "design": {"semiconductor": "AlGaN2", "face": "(10-10)", "contact": "Zn"}, "name": "Zn on AlGaN₂(10-10)", "semiconductor": "AlGaN2", "semiconductor_face": "(10-10)", "contact": "Zn", "contact_structure": "hcp", "contact_space_group": "P6_3/mmc", "spin": "none, so any magnetic order is left out", "terminating_element": null, "segregated_element": null, "method": "Periodic cells of alternating semiconductor and contact, each with two interfaces and its own orientation of the contact, which takes the strain. The learned potential PET-MAD chose each cell's endings and arrangement. Our DFT code then relaxed all but the semiconductor's middle in r²SCAN (PAW, 480 eV). A barrier joins r²SCAN's Fermi level to the bulk's HSE06 band edges through the electrostatic potential in that middle, with spin–orbit coupling in the valence edge. It is the named face's, and the interface energy is the mean of that face's and the opposite one's. The interface energy is against the bulk semiconductor and the strained contact, whose strain energy is the learned potential's, at the chemical potentials given, which are in the middle of any range that is left free, and against the pure element for any added atoms. That with no reservoir has each cell at the potentials that favour it least, of those that the two crystals allow with the difference between the two mixed elements held as given. A relaxation has settled once its forces are under 0.12 eV/Å and the next step promises under 0.03 eV, or once they are under 0.35 eV/Å and two steps have gained under 0.03 eV.", "check_against_measurements": {"summary": "This method failed its comparison with measurements on such contacts. Against published electron barriers of 13 contacts on GaN and AlN, it was 1.16 eV off (root mean square), though studies of n-type and p-type layers differ by more than that among themselves. Within one study, the difference between two contacts was 1.00 eV off, which is worse than the 0.42 eV of predicting none. AlGaN₂, BN, most compounds and interface energies are unchecked. That comparison came before the search was made to favour stoichiometric faces, and a rerun of most of its cases was still worse than predicting none. The calculated gaps of GaN and AlN are 3.15 and 5.61 eV, against a measured 3.43 (Liu et al., MRS Proceedings) and 6.02 (Physical Review B 82, 075208, 2010). So these values are this method's, and aren't known to be a real contact's.", "properties": {}}, "notes": ["this face is nonpolar, but the ordered crystal's two sides differ, so the barrier is one side's, and is rough, as the potential's slope in the semiconductor's middle is followed in a straight line to the face", "every interface is clean and at 0 K; the search lets the outer 3 to 4 Å of each crystal mix, which for a reactive metal can take up most or all of the contact, as that may be only 11 Å thick", "the search is short and can miss the lowest arrangement, and the barriers have no image lowering or band bending", "the k-mesh is shifted to leave out the zone's centre, so states at a band's very edge aren't sampled; a negative barrier means that the Fermi level lies in the band, and its size is rough", "VASP supplied the band edges' small steps from the k-mesh to the true extrema, and the spin–orbit shift", "the two mixed elements' chemical potentials differ as the energies of formation of AlN and GaN do, or as nearly as the contact allows", "in choosing the cells, any more or less N than a stoichiometric face has was priced at whichever end of the semiconductor's range of chemical potentials favours it least", "AlGaN₂ is an ordered crystal, which stands for the alloy with equal parts"], "caution": "Some of these results are doubtful; see the notes after them.", "electron_barrier_eV": 1.99, "hole_barrier_eV": 2.2, "hse06_band_gap_eV": 4.18, "interface_energy_J_per_m2": 1.47, "interface_energy_with_no_reservoir_J_per_m2": 1.47, "values_are": "means over the cells", "cells_without_a_result": 0, "barrier_standard_error_eV": 0.19, "barrier_standard_error_is": "from the 0.27 eV by which such a contact's cells usually scatter", "chemical_potentials_against_the_elements_eV": {"Al": -2.6, "Ga": -0.65, "N": -0.65, "Zn": 0.0}, "cells": [{"contact_face": "(0001)", "contact_strains_percent": [3.6, -3.0], "area_angstrom2": 48.1, "formula": "Al27Ga27N54Zn46", "electron_barrier_eV": 1.95, "hole_barrier_eV": 2.23, "interface_energy_J_per_m2": 1.45, "rough_electron_barrier_at_the_opposite_face_eV": 1.56, "k_mesh": [6, 4, 1], "largest_force_eV_per_angstrom": 0.07, "relaxation_settled": true, "thickest_mixed_layer_angstrom": 0.0, "contact_atoms": 46, "contact_atoms_over_3.6_angstrom_from_the_semiconductors": 32, "structure_from_the_learned_potential": {"lattice_angstrom": [[0.0, 5.098, 0.0], [-9.436, 0.0, 0.0], [-3.234, -0.243, 38.71]], "species": ["Zn", "Zn", "Zn", "Zn", "Zn", "Zn", "Zn", "Zn", "Zn", "Zn", "Zn", "Zn", "Zn", "Zn", "Zn", "N", "N", "N", "Al", "Al", "Al", "N", "Ga", "Ga", "Ga", "N", "N", "N", "N", "Al", "N", "Al", "Al", "N", "N", "N", "Ga", "Ga", "Ga", "Al", "N", "Al", "N", "Al", "N", "Ga", "N", "Ga", "N", "Ga", "N", "Al", "N", "Al", "N", "Al", "N", "Ga", "N", "Ga", "N", "Ga", "N", "Al", "N", "Al", "N", "Al", "N", "Ga", "N", "Ga", "N", "Ga", "N", "Al", "N", "Al", "N", "Al", "N", "Ga", "N", "Ga", "N", "Ga", "N", "Al", "N", "Al", "N", "Al", "N", "Ga", "N", "Ga", "N", "Ga", "N", "Al", "Al", "Al", "N", "N", "N", "N", "N", "N", "Ga", "Ga", "Ga", "Al", "Al", "Al", "N", "N", "N", "N", "N", "N", "Ga", "Ga", "Ga", "Zn", "Zn", "Zn", "Zn", "Zn", "Zn", "Zn", "Zn", "Zn", "Zn", "Zn", "Zn", "Zn", "Zn", "Zn", "Zn", "Zn", "Zn", "Zn", "Zn", "Zn", "Zn", "Zn", "Zn", "Zn", "Zn", "Zn", "Zn", "Zn", "Zn", "Zn"], "cartesian_positions_angstrom": [[-4.938, 5.399, -16.233], [-2.497, 0.989, -16.264], [-7.467, 0.745, -16.293], [-9.711, 4.717, -16.273], [-9.676, 2.119, -15.594], [-7.457, 3.276, -15.265], [-2.388, 3.606, -15.406], [-4.803, 2.84, -15.153], [-6.134, 4.942, -13.997], [-3.819, 0.464, -13.952], [-1.408, 0.403, -13.718], [-8.41, 0.661, -13.803], [-0.073, 3.054, -13.288], [-6.316, 2.307, -13.146], [-3.117, 2.753, -13.19], [-6.291, 3.175, -11.37], [-3.142, 3.226, -11.319], [0.001, 3.209, -11.334], [-6.295, 5.046, -11.297], [-3.136, 5.086, -11.287], [-0.005, 5.063, -11.254], [-4.722, 0.584, -10.451], [-7.863, 2.535, -10.459], [-4.72, 2.545, -10.451], [-1.569, 2.551, -10.447], [-7.861, 0.575, -10.436], [-1.572, 0.597, -10.428], [-4.72, 3.206, -8.64], [-7.863, 3.201, -8.644], [-4.718, 5.096, -8.602], [-1.571, 3.209, -8.634], [-7.86, 5.09, -8.594], [-1.574, 5.098, -8.588], [-6.29, 0.578, -7.722], [-3.149, 0.582, -7.721], [0.002, 0.58, -7.719], [-6.291, 2.544, -7.717], [-3.147, 2.548, -7.716], [-9.434, 2.545, -7.714], [-6.29, 0.007, -5.89], [-6.292, 3.21, -5.91], [-3.146, 0.008, -5.89], [-3.146, 3.212, -5.909], [-9.435, 0.008, -5.889], [-9.436, 3.212, -5.908], [-7.864, 2.55, -4.994], [-7.864, 0.584, -4.994], [-4.718, 2.55, -4.994], [-4.718, 0.584, -4.994], [-1.573, 2.55, -4.994], [-1.573, 0.584, -4.994], [-4.718, 0.012, -3.178], [-4.718, 3.217, -3.178], [-1.573, 0.012, -3.178], [-1.573, 3.217, -3.178], [-7.864, 0.012, -3.178], [-7.864, 3.217, -3.178], [-6.291, 2.55, -2.27], [-6.291, 0.584, -2.27], [-3.145, 2.55, -2.27], [-3.145, 0.584, -2.27], [-9.436, 2.55, -2.27], [-9.436, 0.584, -2.27], [-3.145, 0.012, -0.454], [-3.145, 3.217, -0.454], [-9.436, 0.012, -0.454], [-9.436, 3.217, -0.454], [-6.291, 0.012, -0.454], [-6.291, 3.217, -0.454], [-4.718, 2.55, 0.454], [-4.718, 0.584, 0.454], [-1.573, 2.55, 0.454], [-1.573, 0.584, 0.454], [-7.864, 2.55, 0.454], [-7.864, 0.584, 0.454], [-1.573, 0.012, 2.27], [-1.573, 3.217, 2.27], [-7.864, 0.012, 2.27], [-7.864, 3.217, 2.27], [-4.718, 0.012, 2.27], [-4.718, 3.217, 2.27], [-3.145, 2.55, 3.178], [-3.145, 0.584, 3.178], [-9.436, 2.55, 3.178], [-9.436, 0.584, 3.178], [-6.291, 2.55, 3.178], [-6.291, 0.584, 3.178], [-9.436, 0.012, 4.994], [-9.436, 3.217, 4.994], [-6.291, 0.012, 4.994], [-6.291, 3.217, 4.994], [-3.145, 0.012, 4.994], [-3.145, 3.217, 4.994], [-1.572, 2.553, 5.897], [-1.573, 0.59, 5.899], [-7.863, 2.552, 5.897], [-7.862, 0.588, 5.9], [-4.718, 2.552, 5.895], [-4.72, 0.588, 5.9], [-1.574, 5.115, 7.703], [-4.722, 5.111, 7.703], [-7.86, 5.11, 7.704], [-4.721, 3.217, 7.726], [-7.861, 3.215, 7.731], [-1.572, 3.22, 7.732], [-3.153, 0.591, 8.604], [0.003, 0.589, 8.602], [-6.291, 0.579, 8.622], [-3.149, 2.551, 8.616], [-6.289, 2.54, 8.62], [-9.434, 2.549, 8.622], [-3.155, 5.123, 10.406], [-9.43, 5.12, 10.401], [-6.288, 5.097, 10.429], [-6.29, 3.205, 10.471], [-3.161, 3.237, 10.464], [-9.422, 3.232, 10.478], [-1.574, 0.654, 11.195], [-4.719, 0.596, 11.282], [-7.867, 0.582, 11.282], [-4.72, 2.533, 11.368], [-1.582, 2.593, 11.338], [-7.853, 2.515, 11.366], [-1.543, 0.503, 13.102], [-7.92, 4.912, 13.103], [-4.637, 0.182, 13.202], [-6.057, 3.104, 13.789], [-3.607, 2.675, 13.837], [-8.368, 2.384, 13.989], [-1.217, 3.21, 13.959], [-0.114, 5.325, 15.16], [-2.698, 0.659, 15.254], [-6.971, 0.728, 15.292], [-4.827, 4.464, 15.614], [-4.788, 1.948, 16.271], [-2.563, 3.18, 16.229], [-6.994, 3.272, 16.356], [-0.028, 2.792, 16.225], [-1.253, 3.637, 18.432], [-1.293, 1.083, 17.589], [-8.39, 2.372, 18.56], [-5.84, 2.962, 18.639], [-8.554, 4.929, 17.621], [-6.112, 0.414, 17.77], [-3.393, 2.331, 18.685], [-3.538, 4.948, 17.796], [-2.09, 2.996, 20.919], [-2.381, 0.439, 20.072], [0.237, 2.116, 21.163], [-7.052, 3.426, 20.976], [0.081, 4.632, 20.263], [-7.117, 0.886, 20.118], [-4.678, 2.434, 20.914], [-4.871, 4.9, 20.04]]}, "structure_relaxed_in_r2scan": {"lattice_angstrom": [[0.0, 5.098, 0.0], [-9.436, 0.0, 0.0], [-3.175, -0.193, 38.478]], "species": ["Zn", "Zn", "Zn", "Zn", "Zn", "Zn", "Zn", "Zn", "Zn", "Zn", "Zn", "Zn", "Zn", "Zn", "Zn", "N", "N", "N", "Al", "Al", "Al", "N", "Ga", "Ga", "Ga", "N", "N", "N", "N", "Al", "N", "Al", "Al", "N", "N", "N", "Ga", "Ga", "Ga", "Al", "N", "Al", "N", "Al", "N", "Ga", "N", "Ga", "N", "Ga", "N", "Al", "N", "Al", "N", "Al", "N", "Ga", "N", "Ga", "N", "Ga", "N", "Al", "N", "Al", "N", "Al", "N", "Ga", "N", "Ga", "N", "Ga", "N", "Al", "N", "Al", "N", "Al", "N", "Ga", "N", "Ga", "N", "Ga", "N", "Al", "N", "Al", "N", "Al", "N", "Ga", "N", "Ga", "N", "Ga", "N", "Al", "Al", "Al", "N", "N", "N", "N", "N", "N", "Ga", "Ga", "Ga", "Al", "Al", "Al", "N", "N", "N", "N", "N", "N", "Ga", "Ga", "Ga", "Zn", "Zn", "Zn", "Zn", "Zn", "Zn", "Zn", "Zn", "Zn", "Zn", "Zn", "Zn", "Zn", "Zn", "Zn", "Zn", "Zn", "Zn", "Zn", "Zn", "Zn", "Zn", "Zn", "Zn", "Zn", "Zn", "Zn", "Zn", "Zn", "Zn", "Zn"], "cartesian_positions_angstrom": [[-4.929, 5.428, -16.18], [-2.51, 0.966, -16.221], [-7.459, 0.636, -16.265], [-9.718, 4.703, -16.311], [-9.632, 2.062, -15.634], [-7.457, 3.207, -15.196], [-2.288, 3.564, -15.342], [-4.736, 2.928, -15.133], [-6.152, 4.969, -13.997], [-3.85, 0.562, -13.898], [-1.409, 0.38, -13.776], [-8.401, 0.757, -13.796], [-0.202, 3.063, -13.33], [-6.209, 2.354, -13.15], [-3.112, 2.846, -13.178], [-6.286, 3.189, -11.347], [-3.148, 3.248, -11.28], [-0.005, 3.23, -11.353], [-6.288, 5.059, -11.317], [-3.149, 5.11, -11.312], [-0.004, 5.09, -11.307], [-4.727, 0.591, -10.427], [-7.872, 2.546, -10.484], [-4.721, 2.552, -10.44], [-1.564, 2.566, -10.454], [-7.861, 0.582, -10.44], [-1.571, 0.606, -10.432], [-4.722, 3.21, -8.613], [-7.867, 3.205, -8.641], [-4.72, 5.101, -8.608], [-1.569, 3.213, -8.62], [-7.865, 5.098, -8.616], [-1.573, 5.104, -8.611], [-6.295, 0.582, -7.714], [-3.146, 0.586, -7.713], [0.001, 0.584, -7.715], [-6.298, 2.546, -7.722], [-3.144, 2.55, -7.718], [-9.433, 2.548, -7.721], [-6.292, 0.007, -5.898], [-6.293, 3.21, -5.903], [-3.145, 0.008, -5.898], [-3.145, 3.212, -5.9], [-9.436, 0.008, -5.898], [-9.435, 3.211, -5.902], [-7.864, 2.55, -4.994], [-7.864, 0.584, -4.994], [-4.718, 2.55, -4.994], [-4.718, 0.584, -4.994], [-1.573, 2.55, -4.994], [-1.573, 0.584, -4.994], [-4.718, 0.012, -3.178], [-4.718, 3.217, -3.178], [-1.573, 0.012, -3.178], [-1.573, 3.217, -3.178], [-7.864, 0.012, -3.178], [-7.864, 3.217, -3.178], [-6.291, 2.55, -2.27], [-6.291, 0.584, -2.27], [-3.145, 2.55, -2.27], [-3.145, 0.584, -2.27], [-9.436, 2.55, -2.27], [-9.436, 0.584, -2.27], [-3.145, 0.012, -0.454], [-3.145, 3.217, -0.454], [-9.436, 0.012, -0.454], [-9.436, 3.217, -0.454], [-6.291, 0.012, -0.454], [-6.291, 3.217, -0.454], [-4.718, 2.55, 0.454], [-4.718, 0.584, 0.454], [-1.573, 2.55, 0.454], [-1.573, 0.584, 0.454], [-7.864, 2.55, 0.454], [-7.864, 0.584, 0.454], [-1.573, 0.012, 2.27], [-1.573, 3.217, 2.27], [-7.864, 0.012, 2.27], [-7.864, 3.217, 2.27], [-4.718, 0.012, 2.27], [-4.718, 3.217, 2.27], [-3.145, 2.55, 3.178], [-3.145, 0.584, 3.178], [-9.436, 2.55, 3.178], [-9.436, 0.584, 3.178], [-6.291, 2.55, 3.178], [-6.291, 0.584, 3.178], [-9.436, 0.012, 4.994], [-9.436, 3.217, 4.994], [-6.291, 0.012, 4.994], [-6.291, 3.217, 4.994], [-3.145, 0.012, 4.994], [-3.145, 3.217, 4.994], [-1.574, 2.552, 5.909], [-1.574, 0.59, 5.891], [-7.863, 2.55, 5.909], [-7.862, 0.588, 5.893], [-4.719, 2.55, 5.909], [-4.72, 0.588, 5.893], [-1.581, 5.115, 7.707], [-4.727, 5.11, 7.71], [-7.863, 5.11, 7.71], [-4.727, 3.214, 7.728], [-7.864, 3.213, 7.729], [-1.58, 3.218, 7.729], [-3.158, 0.593, 8.594], [-0.002, 0.593, 8.582], [-6.294, 0.582, 8.616], [-3.153, 2.55, 8.642], [-6.295, 2.541, 8.647], [-9.441, 2.549, 8.639], [-3.164, 5.13, 10.414], [-9.444, 5.125, 10.395], [-6.298, 5.102, 10.443], [-6.3, 3.209, 10.484], [-3.168, 3.241, 10.468], [-9.434, 3.235, 10.464], [-1.582, 0.668, 11.175], [-4.728, 0.603, 11.279], [-7.882, 0.589, 11.26], [-4.726, 2.542, 11.403], [-1.584, 2.608, 11.394], [-7.877, 2.524, 11.403], [-1.541, 0.412, 13.081], [-7.992, 4.928, 13.094], [-4.615, 0.259, 13.231], [-6.026, 3.187, 13.787], [-3.579, 2.668, 13.828], [-8.31, 2.39, 13.992], [-1.168, 3.172, 13.916], [-0.117, 5.405, 15.137], [-2.717, 0.625, 15.205], [-6.91, 0.672, 15.21], [-4.808, 4.42, 15.608], [-4.782, 1.93, 16.266], [-2.553, 3.161, 16.157], [-6.995, 3.212, 16.33], [-0.011, 2.872, 16.174], [-1.245, 3.695, 18.307], [-1.273, 1.126, 17.47], [-8.394, 2.497, 18.526], [-5.829, 2.864, 18.576], [-8.544, 5.034, 17.516], [-6.115, 0.3, 17.671], [-3.359, 2.39, 18.584], [-3.505, 5.019, 17.68], [-1.989, 2.969, 20.76], [-2.344, 0.441, 19.913], [0.304, 2.166, 21.099], [-6.995, 3.433, 20.885], [0.118, 4.653, 20.107], [-7.128, 0.878, 19.951], [-4.614, 2.529, 20.77], [-4.847, 4.974, 19.868]]}}, {"contact_face": "(10-10)", "contact_strains_percent": [-1.4, -3.0], "area_angstrom2": 48.1, "formula": "Al27Ga27N54Zn46", "electron_barrier_eV": 2.02, "hole_barrier_eV": 2.17, "interface_energy_J_per_m2": 1.49, "rough_electron_barrier_at_the_opposite_face_eV": 1.61, "k_mesh": [6, 4, 1], "largest_force_eV_per_angstrom": 0.079, "relaxation_settled": true, "thickest_mixed_layer_angstrom": 0.0, "contact_atoms": 46, "contact_atoms_over_3.6_angstrom_from_the_semiconductors": 32, "structure_from_the_learned_potential": {"lattice_angstrom": [[0.0, 5.098, 0.0], [-9.436, 0.0, 0.0], [4.147, -2.052, 39.254]], "species": ["Zn", "Zn", "Zn", "Zn", "Zn", "Zn", "Zn", "Zn", "Zn", "Zn", "Zn", "Zn", "Zn", "Zn", "Zn", "N", "Al", "N", "N", "Al", "Al", "Ga", "N", "Ga", "N", "Ga", "N", "N", "N", "Al", "N", "Al", "Al", "N", "N", "N", "Ga", "Ga", "Ga", "Al", "N", "Al", "N", "Al", "N", "Ga", "N", "Ga", "N", "Ga", "N", "Al", "N", "Al", "N", "Al", "N", "Ga", "N", "Ga", "N", "Ga", "N", "Al", "N", "Al", "N", "Al", "N", "Ga", "N", "Ga", "N", "Ga", "N", "Al", "N", "Al", "N", "Al", "N", "Ga", "N", "Ga", "N", "Ga", "N", "Al", "N", "Al", "N", "Al", "N", "Ga", "N", "Ga", "N", "Ga", "N", "Al", "Al", "Al", "N", "N", "N", "N", "N", "N", "Ga", "Ga", "Ga", "Al", "Al", "Al", "N", "N", "N", "N", "N", "N", "Ga", "Ga", "Ga", "Zn", "Zn", "Zn", "Zn", "Zn", "Zn", "Zn", "Zn", "Zn", "Zn", "Zn", "Zn", "Zn", "Zn", "Zn", "Zn", "Zn", "Zn", "Zn", "Zn", "Zn", "Zn", "Zn", "Zn", "Zn", "Zn", "Zn", "Zn", "Zn", "Zn", "Zn"], "cartesian_positions_angstrom": [[-7.797, 5.552, -16.303], [-3.075, 4.605, -16.028], [-5.288, 0.822, -16.334], [-0.876, 0.866, -16.399], [-0.873, 3.415, -15.395], [-5.182, 3.309, -15.25], [-3.02, 2.046, -15.676], [-7.797, 2.936, -15.098], [-8.955, 5.256, -14.032], [-6.585, -0.013, -14.054], [-4.275, 0.583, -13.762], [-1.844, 0.58, -13.711], [-6.24, 2.377, -13.146], [-9.461, 2.54, -13.159], [-3.194, 3.0, -13.288], [-0.001, 3.206, -11.331], [-0.012, 5.068, -11.298], [-6.288, 3.187, -11.361], [-3.143, 3.218, -11.332], [-3.146, 5.068, -11.246], [-6.28, 5.052, -11.302], [-7.86, 2.542, -10.452], [-7.861, 0.579, -10.463], [-1.575, 2.548, -10.449], [-1.571, 0.592, -10.427], [-4.715, 2.544, -10.451], [-4.725, 0.586, -10.428], [-7.861, 3.205, -8.643], [-1.574, 3.206, -8.636], [-7.863, 5.096, -8.608], [-4.719, 3.204, -8.637], [-1.57, 5.095, -8.589], [-4.72, 5.093, -8.588], [-6.294, 0.578, -7.722], [-9.433, 0.58, -7.724], [-3.146, 0.579, -7.717], [-6.292, 2.544, -7.715], [-3.146, 2.545, -7.713], [-9.434, 2.546, -7.717], [-6.292, 0.007, -5.89], [-6.291, 3.212, -5.91], [-3.145, 0.006, -5.887], [-3.146, 3.211, -5.909], [-9.434, 0.007, -5.891], [-9.436, 3.211, -5.911], [-7.864, 2.55, -4.994], [-7.864, 0.584, -4.994], [-4.718, 2.55, -4.994], [-4.718, 0.584, -4.994], [-1.573, 2.55, -4.994], [-1.573, 0.584, -4.994], [-4.718, 0.012, -3.178], [-4.718, 3.217, -3.178], [-1.573, 0.012, -3.178], [-1.573, 3.217, -3.178], [-7.864, 0.012, -3.178], [-7.864, 3.217, -3.178], [-6.291, 2.55, -2.27], [-6.291, 0.584, -2.27], [-3.145, 2.55, -2.27], [-3.145, 0.584, -2.27], [-9.436, 2.55, -2.27], [-9.436, 0.584, -2.27], [-3.145, 0.012, -0.454], [-3.145, 3.217, -0.454], [-9.436, 0.012, -0.454], [-9.436, 3.217, -0.454], [-6.291, 0.012, -0.454], [-6.291, 3.217, -0.454], [-4.718, 2.55, 0.454], [-4.718, 0.584, 0.454], [-1.573, 2.55, 0.454], [-1.573, 0.584, 0.454], [-7.864, 2.55, 0.454], [-7.864, 0.584, 0.454], [-1.573, 0.012, 2.27], [-1.573, 3.217, 2.27], [-7.864, 0.012, 2.27], [-7.864, 3.217, 2.27], [-4.718, 0.012, 2.27], [-4.718, 3.217, 2.27], [-3.145, 2.55, 3.178], [-3.145, 0.584, 3.178], [-9.436, 2.55, 3.178], [-9.436, 0.584, 3.178], [-6.291, 2.55, 3.178], [-6.291, 0.584, 3.178], [-9.436, 0.012, 4.994], [-9.436, 3.217, 4.994], [-6.291, 0.012, 4.994], [-6.291, 3.217, 4.994], [-3.145, 0.012, 4.994], [-3.145, 3.217, 4.994], [-1.572, 2.552, 5.898], [-1.573, 0.588, 5.901], [-7.864, 2.553, 5.898], [-7.864, 0.59, 5.9], [-4.717, 2.552, 5.895], [-4.718, 0.59, 5.898], [-4.716, 5.113, 7.701], [-1.572, 5.11, 7.705], [-7.865, 5.115, 7.705], [-4.715, 3.218, 7.728], [-7.867, 3.22, 7.732], [-1.572, 3.215, 7.732], [-3.144, 0.583, 8.612], [-6.288, 0.592, 8.603], [-0.003, 0.588, 8.614], [-3.144, 2.543, 8.62], [-6.29, 2.551, 8.613], [-0.001, 2.549, 8.628], [-3.148, 5.104, 10.415], [-6.286, 5.124, 10.407], [-9.437, 5.113, 10.416], [-3.141, 3.212, 10.474], [-6.286, 3.237, 10.459], [-0.009, 3.222, 10.485], [-4.719, 0.616, 11.253], [-7.859, 0.636, 11.23], [-1.576, 0.581, 11.28], [-4.723, 2.547, 11.344], [-7.853, 2.569, 11.357], [-1.577, 2.513, 11.375], [-4.683, 0.362, 13.197], [-1.63, 4.896, 13.09], [-7.839, 0.254, 13.123], [-3.633, 3.145, 13.849], [-6.051, 2.849, 13.784], [-8.447, 3.016, 13.936], [-1.325, 2.429, 14.059], [-0.119, 0.12, 15.107], [-4.975, 4.677, 15.659], [-7.124, 1.058, 15.423], [-2.806, 0.748, 15.172], [-7.188, 3.608, 16.199], [-2.592, 3.327, 16.247], [-4.933, 2.108, 16.442], [-9.523, 2.554, 16.329], [-8.53, 5.445, 17.578], [-3.441, 5.423, 17.773], [-8.142, 2.829, 18.523], [-3.433, 2.81, 18.648], [-1.191, 4.085, 18.24], [-5.759, 4.029, 18.258], [-1.132, 1.473, 18.865], [-5.62, 1.371, 19.094], [-7.288, 4.798, 20.269], [-2.448, 4.749, 20.631], [-7.148, 2.166, 20.996], [-2.43, 2.156, 21.107], [-0.047, 3.427, 20.62], [-4.84, 3.427, 20.671], [-0.103, 5.976, 21.425], [-4.637, 5.912, 21.718]]}, "structure_relaxed_in_r2scan": {"lattice_angstrom": [[0.0, 5.098, 0.0], [-9.436, 0.0, 0.0], [4.047, -2.257, 39.315]], "species": ["Zn", "Zn", "Zn", "Zn", "Zn", "Zn", "Zn", "Zn", "Zn", "Zn", "Zn", "Zn", "Zn", "Zn", "Zn", "N", "Al", "N", "N", "Al", "Al", "Ga", "N", "Ga", "N", "Ga", "N", "N", "N", "Al", "N", "Al", "Al", "N", "N", "N", "Ga", "Ga", "Ga", "Al", "N", "Al", "N", "Al", "N", "Ga", "N", "Ga", "N", "Ga", "N", "Al", "N", "Al", "N", "Al", "N", "Ga", "N", "Ga", "N", "Ga", "N", "Al", "N", "Al", "N", "Al", "N", "Ga", "N", "Ga", "N", "Ga", "N", "Al", "N", "Al", "N", "Al", "N", "Ga", "N", "Ga", "N", "Ga", "N", "Al", "N", "Al", "N", "Al", "N", "Ga", "N", "Ga", "N", "Ga", "N", "Al", "Al", "Al", "N", "N", "N", "N", "N", "N", "Ga", "Ga", "Ga", "Al", "Al", "Al", "N", "N", "N", "N", "N", "N", "Ga", "Ga", "Ga", "Zn", "Zn", "Zn", "Zn", "Zn", "Zn", "Zn", "Zn", "Zn", "Zn", "Zn", "Zn", "Zn", "Zn", "Zn", "Zn", "Zn", "Zn", "Zn", "Zn", "Zn", "Zn", "Zn", "Zn", "Zn", "Zn", "Zn", "Zn", "Zn", "Zn", "Zn"], "cartesian_positions_angstrom": [[-7.837, 5.088, -16.221], [-3.072, 4.806, -16.137], [-5.431, 0.975, -16.357], [-0.742, 1.147, -16.438], [-0.716, 3.701, -15.574], [-5.155, 3.38, -15.279], [-2.878, 2.227, -15.64], [-7.74, 2.54, -15.182], [-8.896, 5.545, -13.916], [-6.561, -0.068, -13.974], [-4.237, 0.656, -13.869], [-1.839, 0.448, -13.754], [-6.197, 2.386, -13.146], [-9.469, 2.832, -13.245], [-3.222, 3.032, -13.285], [-0.01, 3.222, -11.318], [-0.004, 5.082, -11.319], [-6.295, 3.182, -11.338], [-3.16, 3.223, -11.319], [-3.155, 5.082, -11.291], [-6.307, 5.052, -11.311], [-7.876, 2.539, -10.459], [-7.869, 0.579, -10.428], [-1.583, 2.55, -10.464], [-1.577, 0.592, -10.432], [-4.722, 2.537, -10.446], [-4.734, 0.576, -10.429], [-7.867, 3.201, -8.626], [-1.579, 3.204, -8.626], [-7.869, 5.093, -8.61], [-4.723, 3.2, -8.619], [-1.576, 5.096, -8.611], [-4.724, 5.092, -8.606], [-6.296, 0.577, -7.712], [-9.441, 0.579, -7.713], [-3.149, 0.579, -7.714], [-6.297, 2.54, -7.717], [-3.148, 2.543, -7.718], [-9.441, 2.544, -7.722], [-6.292, 0.006, -5.896], [-6.291, 3.209, -5.901], [-3.146, 0.006, -5.897], [-3.146, 3.21, -5.901], [-9.437, 0.006, -5.897], [-9.437, 3.209, -5.903], [-7.864, 2.55, -4.994], [-7.864, 0.584, -4.994], [-4.718, 2.55, -4.994], [-4.718, 0.584, -4.994], [-1.573, 2.55, -4.994], [-1.573, 0.584, -4.994], [-4.718, 0.012, -3.178], [-4.718, 3.217, -3.178], [-1.573, 0.012, -3.178], [-1.573, 3.217, -3.178], [-7.864, 0.012, -3.178], [-7.864, 3.217, -3.178], [-6.291, 2.55, -2.27], [-6.291, 0.584, -2.27], [-3.145, 2.55, -2.27], [-3.145, 0.584, -2.27], [-9.436, 2.55, -2.27], [-9.436, 0.584, -2.27], [-3.145, 0.012, -0.454], [-3.145, 3.217, -0.454], [-9.436, 0.012, -0.454], [-9.436, 3.217, -0.454], [-6.291, 0.012, -0.454], [-6.291, 3.217, -0.454], [-4.718, 2.55, 0.454], [-4.718, 0.584, 0.454], [-1.573, 2.55, 0.454], [-1.573, 0.584, 0.454], [-7.864, 2.55, 0.454], [-7.864, 0.584, 0.454], [-1.573, 0.012, 2.27], [-1.573, 3.217, 2.27], [-7.864, 0.012, 2.27], [-7.864, 3.217, 2.27], [-4.718, 0.012, 2.27], [-4.718, 3.217, 2.27], [-3.145, 2.55, 3.178], [-3.145, 0.584, 3.178], [-9.436, 2.55, 3.178], [-9.436, 0.584, 3.178], [-6.291, 2.55, 3.178], [-6.291, 0.584, 3.178], [-9.436, 0.012, 4.994], [-9.436, 3.217, 4.994], [-6.291, 0.012, 4.994], [-6.291, 3.217, 4.994], [-3.145, 0.012, 4.994], [-3.145, 3.217, 4.994], [-1.572, 2.55, 5.908], [-1.572, 0.589, 5.892], [-7.864, 2.552, 5.907], [-7.864, 0.59, 5.891], [-4.718, 2.551, 5.906], [-4.718, 0.589, 5.889], [-4.717, 5.112, 7.704], [-1.57, 5.111, 7.708], [-7.864, 5.115, 7.708], [-4.715, 3.217, 7.724], [-7.864, 3.219, 7.725], [-1.571, 3.215, 7.726], [-3.145, 0.587, 8.593], [-6.288, 0.596, 8.589], [0.0, 0.592, 8.597], [-3.144, 2.545, 8.636], [-6.29, 2.552, 8.633], [0.002, 2.549, 8.641], [-3.146, 5.111, 10.41], [-6.287, 5.134, 10.41], [-9.43, 5.12, 10.419], [-3.137, 3.218, 10.469], [-6.286, 3.245, 10.457], [-0.004, 3.23, 10.467], [-4.713, 0.627, 11.233], [-7.856, 0.648, 11.221], [-1.575, 0.59, 11.249], [-4.719, 2.559, 11.366], [-7.859, 2.584, 11.393], [-1.563, 2.524, 11.402], [-4.711, 0.368, 13.196], [-1.68, 4.911, 13.068], [-7.771, 0.282, 13.146], [-3.659, 3.183, 13.881], [-6.056, 2.769, 13.764], [-8.454, 3.049, 13.894], [-1.326, 2.433, 14.006], [-0.137, 0.12, 15.08], [-4.995, 4.748, 15.667], [-7.14, 1.121, 15.476], [-2.82, 0.795, 15.159], [-7.214, 3.649, 16.161], [-2.519, 3.442, 16.21], [-4.883, 2.204, 16.393], [-9.53, 2.511, 16.3], [-8.476, 5.458, 17.612], [-3.446, 5.453, 17.781], [-8.151, 2.879, 18.538], [-3.436, 2.828, 18.609], [-1.122, 4.059, 18.274], [-5.779, 4.086, 18.25], [-1.094, 1.453, 18.884], [-5.76, 1.454, 18.972], [-7.328, 4.806, 20.288], [-2.524, 4.739, 20.463], [-7.145, 2.157, 21.027], [-2.44, 2.131, 21.045], [-0.085, 3.346, 20.709], [-4.831, 3.413, 20.687], [-0.136, 5.87, 21.48], [-4.629, 5.848, 21.638]]}}], "notes_on_the_results": {"notes": ["in cells 1 and 2 the thin contact has sheared, changed its structure or lost its order, as most atoms in its middle have left its crystal's sites, and the interface energy includes what that gained", "the learned potential has this contact's own cell up to 12% from r²SCAN's, so its choice of cells, and the strain energy that the interface energy rests on, are less sure"]}, "run_times": ["structure search with the learned potential PET-MAD, 2 runs (154 atoms): 632 to 1,032 s each on 16 vCPUs (AMD EPYC).", "r²SCAN relaxation in our DFT code, 2 runs (154 atoms): 396 to 435 s each on 16 vCPUs (Intel Xeon).", "r²SCAN single point in our DFT code (154 atoms): 1,187 s on 16 vCPUs (Intel Xeon).", "r²SCAN single point in our DFT code (154 atoms): 310 s on 16 vCPUs (AMD EPYC)."]}